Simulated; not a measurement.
{"formula": "HfTa2Ga", "space_group": "Cmcm", "property": "electric field gradients and quadrupole couplings", "method": {"name": "r²SCAN", "program": "dft", "known_error": "In our tests on 74 crystals, 83 quadrupole couplings of various elements lay typically 10% from the measured ones, and within 25% four times in five, though small ones can be far off."}, "notes": ["The gradients are for atoms at rest. Vzz is the tensor's principal value of largest size. A coupling is the size of eQVzz/h, for the isotope's tabulated quadrupole moment Q (Stone, IAEA, INDC(NDS)-0833, 2021). A site's number counts its element's sites in the structure's order.", "Spin–orbit coupling is left out, which can move the gradients at and beside Hf and Ta. In our tests it moved some heavy elements' by next to nothing, and Bi's in Bi₂Se₃ by over half."], "caution": "Some of these results are doubtful; see the notes after them.", "values": {"sites": {"Hf": {"Vzz_1e21_V_per_m2": 14.3, "asymmetry": 0.97, "isotope": "177Hf", "quadrupole_coupling_size_MHz": 1163, "highest_NQR_line_MHz": 224}, "Ta1": {"Vzz_1e21_V_per_m2": -9.3, "asymmetry": 0.81, "isotope": "181Ta", "quadrupole_coupling_size_MHz": 713, "highest_NQR_line_MHz": 142}, "Ta2": {"Vzz_1e21_V_per_m2": -2.78, "asymmetry": 0.95, "isotope": "181Ta", "quadrupole_coupling_size_MHz": 213, "highest_NQR_line_MHz": 41.2}, "Ga": {"Vzz_1e21_V_per_m2": -3.5, "asymmetry": 0.76, "Vzz_axis": "along b (towards a neighbouring Hf)", "isotope": "69Ga", "quadrupole_coupling_size_MHz": 14.5, "highest_NQR_line_MHz": 7.92}}}, "structure": {"cell": {"a": 4.192, "b": 19.672, "c": 3.594}, "sites": [["Hf", "4c", 0, 0.195, 0.25], ["Ta", "4c", 0, 0.5575, 0.25], ["Ta", "4c", 0, 0.9386, 0.25], ["Ga", "4c", 0, 0.3368, 0.25]], "relaxed_in": "r²SCAN", "starting_structure": "a calculated one from the Alexandria database"}, "ground_state": {"method": "r²SCAN", "program": "dft", "energy_above_hull_meV_per_atom": 75, "magnetic_order": "none"}, "notes_on_the_results": {"notes": ["By Löwdin's projections, Ga's p orbital along the axis of Vzz holds 0.98 electrons, and the two across it 0.88 each on average. These counts move charge from anions to cations, so they compare only between sites with like neighbours, and to about 0.03 electron. In our tests an imbalance of under 0.2 electron followed the gradient poorly.", "At Hf, Ta1 and Ta2, a coarser mesh of k-points may change the gradient by up to a quarter, or by 0.04 × 10²¹ V/m² where it is small.", "Where the asymmetry is near 1, Vzz's sign and axis say little."]}, "run_times": {"this_property": ["r²SCAN single point with electric field gradients, 2 runs (8 atoms): 17 s (1,350 k-points) and 33 s (2,880 k-points) on 16 vCPUs (AMD EPYC).", "r²SCAN single point (8 atoms, 640 k-points): 42 s on 4 vCPUs (AMD EPYC).", "Together these used 16 vCPU-minutes."]}}